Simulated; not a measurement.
{"formula": "Rb2SrNiF6", "space_group": "Fm-3m", "property": "electric field gradients and quadrupole couplings", "method": {"name": "r²SCAN+U (U = 2.4 eV on Ni)", "program": "dft", "known_error": "In our tests on 74 crystals, none a known magnet or with a U, 83 quadrupole couplings lay typically 10% from the measured ones, but small ones can be far off, and in four salts with nearly degenerate d orbitals Fe's Mössbauer splittings were mostly 1.6 to 3 times too large."}, "notes": ["The gradients are for atoms at rest. Vzz is the tensor's principal value of largest size.", "The gradients are those of the magnetic state, whose order, uneven filling of the orbitals or slight distortion can give a site a gradient or an asymmetry that the structure's symmetry forbids. Where it makes a site's atoms differ, the largest is given.", "The remaining notes are on the crystal's structure and ground state.", "In our tests on five chlorides and bromides, the gap in r²SCAN with a U was up to 1.5 eV too narrow. We have tested no fluoride, whose gap may be several eV too narrow.", "r²SCAN+U can choose the wrong magnetic order, or give one to a crystal that really has none."], "caution": "The crystal's structure or ground state is in some doubt; see the notes after the results.", "values": {"sites": {"Rb": {"Vzz_1e21_V_per_m2": 0.0}, "Sr": {"Vzz_1e21_V_per_m2": 0.0}, "Ni": {"Vzz_1e21_V_per_m2": 0.0}, "F": {"Vzz_1e21_V_per_m2": 4.79, "asymmetry": 0.0, "Vzz_axis": "along ⟨100⟩ (towards a neighbouring Ni)"}}}, "structure": {"cell": {"a": 8.747}, "sites": [["Rb", "8c", 0.25, 0.25, 0.25], ["Sr", "4a", 0, 0, 0], ["Ni", "4b", 0.5, 0.5, 0.5], ["F", "24e", 0.2699, 0, 0]], "relaxed_in": "r²SCAN+U (U = 2.4 eV on Ni)", "starting_structure": "a calculated one from the Alexandria database"}, "ground_state": {"method": "r²SCAN+U", "program": "dft", "energy_above_hull_meV_per_atom": 39, "magnetic_order": "antiferromagnetic", "kind_of_order_is_decided_in_this_method": false}, "notes_on_the_results": {"notes": ["Among the atoms of F, Vzz lies along 3 different directions.", "By Löwdin's projections, F's p orbital along the axis of Vzz holds 1.86 electrons, and the two across it 1.94 each on average. These counts move charge from anions to cations, so they compare only between sites with like neighbours, and to about 0.03 electron. In our tests an imbalance of under 0.2 electron followed the gradient poorly.", "The remaining notes are on the crystal's structure and ground state.", "The magnetic order is undecided, since the lowest states are too close to rank with confidence.", "The gap depends on the order: in r²SCAN+U and on the same k-points, another state, with a net moment of 2.0 μB per formula unit, has a gap that is 0.10 eV narrower."]}, "run_times": {"this_property": ["r²SCAN+U single point with electric field gradients (20 atoms, 108 k-points, spin-polarised): 13 s on 16 vCPUs (Intel Xeon).", "r²SCAN+U single point (20 atoms, 108 k-points, spin-polarised): 12 s on 16 vCPUs (Intel Xeon).", "Together these used 6.7 vCPU-minutes."]}}